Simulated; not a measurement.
{"formula": "Ta2NbMoS8", "space_group": "Pmm2", "property": "plasma frequency and Fermi velocity", "method": {"name": "r²SCAN+rVV10", "program": "The DFT code and BoltzTraP2 26.3.1", "known_error": "In our tests on 28 metals, its plasma frequencies missed the measured ones by 13% in the median and were mostly too high, most of all in the magnets Fe and FeSn, at 1.7 and 2.6 times the measured."}, "notes": ["BoltzTraP2 interpolated the bands from 222 irreducible k-points. The sums over the Fermi surface are at 300 K, without spin–orbit coupling. The plasma frequency is Drude's, unscreened. All electrons are taken to have one mean free path λ, which isn't calculated. Correlations that make electrons heavier are left out.", "These are the figures of the magnetic order that is given, and can change much with that order.", "The remaining notes are on the crystal's structure and ground state.", "r²SCAN+rVV10 can give a metal moments that are too large, or that the real one lacks, and can choose the wrong order."], "caution": "Some of these results are doubtful; see the notes after them.", "structure": {"cell": {"a": 3.296, "b": 12.331, "c": 5.713}, "sites": [["Ta", "1a", 0, 0, 0], ["Ta", "1b", 0, 0.5, 0.3325], ["Nb", "1c", 0.5, 0, 0.4964], ["Mo", "1d", 0.5, 0.5, 0.8268], ["S", "2g", 0, 0.128, 0.3282], ["S", "2g", 0, 0.3769, 0.9917], ["S", "2h", 0.5, 0.1266, 0.8318], ["S", "2h", 0.5, 0.3748, 0.4986]], "relaxed_in": "r²SCAN+rVV10", "starting_structure": "a calculated one, made by putting other elements into a structure from the Materials Project or the Crystallography Open Database and relaxing it with the learned potential PET-OMat"}, "values": {"plasma_frequency_eV": 1.27, "rms_fermi_velocity_1e5_m_per_s": 2.4, "resistivity_times_mean_free_path_1e-16_ohm_m2": 78.2, "lowest_plasma_frequency_eV": 0.14, "highest_plasma_frequency_eV": 1.66, "resistivity_times_mean_free_path_along_best_axis_1e-16_ohm_m2": 44.9, "resistivity_times_mean_free_path_along_worst_axis_1e-16_ohm_m2": null}, "ground_state": {"method": "r²SCAN+rVV10", "program": "dft", "energy_above_hull_meV_per_atom": 9, "magnetic_order": "antiferromagnetic"}, "notes_on_the_results": {"notes": ["The plasma frequency is 1.66 eV along c, 1.43 along a and 0.14 along b, with a root mean square of 1.27. On their own k-mesh, these sums have 0.21 states per eV and atom at the Fermi level.", "The resistivity times λ is 44.9 × 10⁻¹⁶ Ω m² along c, 63.4 along a and 2900 along b, with a harmonic mean of 78.2. A product of over 999 isn't given as a value, since it is only rough, and the k-mesh's noise can make it far too low.", "A plasma frequency under 0.2 eV may be mostly the k-mesh's noise."]}, "run_times": {"this_property": ["r²SCAN+rVV10 single point with band energies, 5 runs (24 atoms, 198 k-points, spin-polarised): from 62 s (bands at 40 k-points) to 3.2 min (bands at 320 k-points) on 16 vCPUs (AMD EPYC), summing to 10 min.", "BoltzTraP2, band interpolation and Boltzmann transport, 3 runs (24 atoms, 16 bands): from 3 s (40 irreducible k-points) to 5 s (222 irreducible k-points) on 4 vCPUs (AMD EPYC), summing to 11 s.", "Together these used 2.8 vCPU-hours."]}}